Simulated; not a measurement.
{"formula": "SrCaAg2Bi2", "space_group": "P3m1", "property": "orbital make-up of the electronic states", "method": {"name": "r²SCAN+rVV10, with Löwdin's projections of the states", "program": "our DFT code", "known_error": "In our tests on 61 crystals, our DFT code and VASP agreed within 0.05 eV on a centre and 1 point on a share nine times in ten, but another choice of orbitals often changes a share by 10 to 60% of itself, and typically moves a centre by 0.1 eV, or by 0.3 for an early metal's d and 0.7 for a metal's p."}, "notes": ["Our DFT code projects the states on free atoms' orbitals, made orthogonal by Löwdin's method, and our own script averages over energy, so counts and shares are approximate.", "A shell's centre is the mean energy of the middle 80% of its filled states, over all its element's atoms, and its marks are the means around their 10% and 90% points. Its count includes its share of the bonds, so a formally empty shell has one too.", "Energies are from the valence-band top, and states are counted down to −12 eV, or −17 for Bi 6s and Bi 6p. A shell may have gaps between its marks, so its centre is a mean and needn't be a level. Weight in a distant band can pull a mark far out, and the centre too.", "The shares of the highest filled and the lowest empty state are means over any states that are degenerate with them. Those within 0.3 eV can differ, since a flatter band nearby can outweigh that state.", "The rest of the states lies in shells that aren't named, such as most elements' outer s, or in no orbital, as between the atoms. Most metals' empty p shells aren't projected on, so their neighbours' counts and shares take in part of that weight.", "The empty d shells of Sr and Ca are projected on for the shares, and not for the counts.", "The d shells of Sr and Ca are wide enough to take in part of the neighbours' states, so their weight in the filled states can be too high.", "These states are calculated without spin–orbit coupling, which would split Bi 6p, and could mix or swap the make-up of the band edges."], "caution": "The crystal's structure or ground state is in some doubt; see the notes after the results.", "values": {"filled_shells": {"Ag 4d": {"electrons_per_atom": 9.9, "centre_eV": -5.44, "lower_mark_eV": -5.8, "upper_mark_eV": -4.7}, "Bi 6s": {"electrons_per_atom": 1.8, "centre_eV": -11.49, "lower_mark_eV": -11.8, "upper_mark_eV": -8.5}, "Bi 6p": {"electrons_per_atom": 4.6, "centre_eV": -2.75, "lower_mark_eV": -5.4, "upper_mark_eV": -1.3}}, "shares_within_0.3_eV_of_the_valence_band_top_percent": {"Bi 6p": 78, "Ag 4d": 9, "Sr 4d": 6, "Ca 3d": 4, "the rest": 3}, "shares_within_0.3_eV_of_the_conduction_band_bottom_percent": {"Sr 4d": 26, "Ca 3d": 17, "Bi 6p": 15, "Bi 6s": 5, "Ag 4d": 4, "the rest": 33}, "shares_of_the_highest_filled_state_percent": {"Bi 6p": 84, "Ag 4d": 10, "Sr 4d": 2, "Ca 3d": 1, "the rest": 3}, "shares_of_the_lowest_empty_state_percent": {"Bi 6p": 64, "Bi 6s": 12, "Ag 4d": 6, "Sr 4d": 1, "Ca 3d": 1, "the rest": 17}}, "structure": {"cell": {"a": 4.862, "c": 8.052}, "sites": [["Sr", "1a", 0, 0, 0], ["Ca", "1a", 0, 0, 0.4961], ["Ag", "1b", "1/3", "2/3", 0.3193], ["Ag", "1c", "2/3", "1/3", 0.7793], ["Bi", "1b", "1/3", "2/3", 0.7111], ["Bi", "1c", "2/3", "1/3", 0.2289]], "relaxed_in": "r²SCAN+rVV10", "starting_structure": "a calculated one from the Open Quantum Materials Database"}, "ground_state": {"method": "r²SCAN+rVV10", "program": "our DFT code", "energy_above_hull_meV_per_atom": 3, "magnetic_order": "none"}, "notes_on_the_results": {"notes": ["The remaining notes are on the crystal's structure and ground state.", "In r²SCAN+rVV10, a gap as narrow as this crystal's is often half the real one, or less.", "Spin–orbit coupling takes the ground state's density of states at the Fermi level from 0.00 to 0.03 per eV per atom."]}, "run_times": {"this_property": ["Our DFT code, r²SCAN+rVV10 single point with density of states, 2 runs (6 atoms, 405 k-points, 1,183-point k-mesh for the density of states): 18 to 19 s each on 16 vCPUs (AMD EPYC).", "Of these, the runs added for the analysis of the shells (methods run: r²SCAN+rVV10) used 4.8 vCPU-minutes.", "Of these, the runs added for the analysis of the band edges (methods run: r²SCAN+rVV10) used 5.1 vCPU-minutes.", "A calculation may also rest on runs that weren't added for it."]}}